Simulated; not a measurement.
{"formula": "Y2FeIr4Si3", "space_group": "P-4m2", "property": "orbital make-up of the electronic states", "method": {"name": "r²SCAN, with Löwdin's projections of the states", "program": "our DFT code", "known_error": "In our tests on 61 crystals, our DFT code and VASP agreed within 0.05 eV on a centre and 1 point on a share nine times in ten, but another choice of orbitals often changes a share by 10 to 60% of itself, and typically moves a centre by 0.1 eV, or by 0.3 for an early metal's d and 0.7 for a metal's p."}, "notes": ["Our DFT code projects the states on free atoms' orbitals, made orthogonal by Löwdin's method, and our own script averages over energy, so counts and shares are approximate.", "A shell's centre is the mean energy of the middle 80% of its filled states, over all its element's atoms, and its marks are the means around their 10% and 90% points. Its count includes its share of the bonds, so a formally empty shell has one too.", "Energies are from the Fermi level, and states are counted down to −12 eV, or −17 for Y 4d and Si 3p. A shell may have gaps between its marks, so its centre is a mean and needn't be a level. Weight in a distant band can pull a mark far out, and the centre too.", "Densities of states are of both spins, and are converged to about 5%, except beside narrow peaks and in dips. Those at the Fermi level are averaged over about 0.1 eV, so beside a steep edge they take in its tail.", "The rest of the states lies in shells that aren't named, such as most elements' outer s, or in no orbital, as between the atoms. Most metals' empty p shells aren't projected on, so their neighbours' counts and shares take in part of that weight.", "The d shell of Y is wide enough to take in part of the neighbours' states, so its weight in the filled states and at the Fermi level can be too high.", "These states are calculated without spin–orbit coupling, which would split Ir 5d.", "The remaining notes are on the crystal's structure and ground state.", "r²SCAN puts the magnetic metals Cr, Fe and Co too low in energy beside many of their compounds, so one that has been made can seem unstable, most of all where that element is among its competing phases.", "r²SCAN can give a metal moments that are too large, or that the real one lacks, and can choose the wrong order."], "structure": {"cell": {"a": 4.092, "c": 9.913}, "sites": [["Y", "2g", 0, 0.5, 0.2498], ["Fe", "1a", 0, 0, 0], ["Ir", "1c", 0.5, 0.5, 0.5], ["Ir", "1d", 0, 0, 0.5], ["Ir", "2g", 0, 0.5, 0.8676], ["Si", "1b", 0.5, 0.5, 0], ["Si", "2g", 0, 0.5, 0.6298]], "relaxed_in": "r²SCAN", "starting_structure": "a calculated one from the Alexandria database"}, "values": {"filled_shells": {"Y 4d": {"electrons_per_atom": 2.1, "centre_eV": -2.95, "lower_mark_eV": -7.6, "upper_mark_eV": -0.3}, "Fe 3d": {"electrons_per_atom": 6.6, "centre_eV": -3.34, "lower_mark_eV": -5.1, "upper_mark_eV": -0.9}, "Ir 5d": {"electrons_per_atom": 8.1, "centre_eV": -3.52, "lower_mark_eV": -5.8, "upper_mark_eV": -1.6}, "Si 3p": {"electrons_per_atom": 2.9, "centre_eV": -4.37, "lower_mark_eV": -6.6, "upper_mark_eV": -1.0}}, "states_at_the_fermi_level_per_eV_per_atom": 0.43, "mean_states_per_eV_per_atom_in_ranges_from_the_fermi_level": {"−1.5 to 0 eV": 0.48, "−0.3 to 0 eV": 0.47, "0 to 0.3 eV": 0.48, "0 to 1.5 eV": 0.5}, "shares_at_the_fermi_level_percent": {"Y 4d": 30, "Ir 5d": 25, "Si 3p": 23, "Fe 3d": 10, "the rest": 13}, "states_at_the_fermi_level_per_eV_per_atom_of_its_element": {"Y 4d": 0.64, "Fe 3d": 0.43, "Ir 5d": 0.26, "Si 3p": 0.33}}, "ground_state": {"method": "r²SCAN", "program": "our DFT code", "energy_above_hull_meV_per_atom": 6, "magnetic_order": "antiferromagnetic"}, "notes_on_the_results": {"notes": ["Within 1.5 eV of the Fermi level the density of states, per eV and atom and averaged over about 0.1 eV, is highest (0.75) at the upper end of that range. Within 1.5 eV of the Fermi level it is lowest (0.34) at +0.45 eV."]}, "run_times": {"this_property": ["Our DFT code, r²SCAN single point with density of states (20 atoms, 7×7×7 k-mesh, 12×12×12 k-mesh for the density of states, spin-polarised): 4.7 min on 16 vCPUs (AMD EPYC)."]}}